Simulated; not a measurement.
{"formula": "GaN", "space_group": "P6_3mc", "property": "the gap's shift by zero-point motion and by warming, and its slope", "method": {"name": "the gap with temperature, starting from the crystal as relaxed in r²SCAN", "program": "VASP 6.6.1; our DFT code; the learned potential PET-OMAD; the learned potential PET-MAD", "settings": {"functional": "r2SCAN"}, "run_in": "r²SCAN", "by_quantity": ["band gap: r²SCAN's gap plus its shift to 300 K, by r²SCAN's harmonic phonons, and in part a learned potential's expansion of a structure that it relaxed and DFT didn't", "slope of the gap with temperature, zero-point shift of the gap: r²SCAN's harmonic phonons, and in part a learned potential's expansion of a structure that it relaxed and DFT didn't"], "in_general": "Second-order perturbation theory (Allen, Heine and Cardona, non-adiabatic) shifts the ground state's band edges by PBEsol's or r²SCAN's harmonic phonons, corrected for long polar waves. Thermal expansion comes from a learned potential, which relaxes the crystal itself, and its effect from the ground state's method. Anharmonicity, spin–orbit coupling and excitons are omitted. PBE's zero-point shifts mostly lie within 25% of measured ones (Miglio and others, 2020), and slopes are usually too gentle. A run that names no functional takes r²SCAN where the tool allows that for the crystal, and otherwise PBEsol. In our tests on 15 crystals, r²SCAN's zero-point shifts were 40% over measured ones at the median. PBEsol's shifts are ABINIT's or Quantum ESPRESSO 7.5's, with our own pseudopotentials. r²SCAN's are VASP's, from displaced supercells. Our scripts join the sums and work out α, the expansion, supercells' force constants and, outside ABINIT, the longest waves."}, "caution": "Some of these results are doubtful; see the notes after them.", "structure": {"cell": {"a": 3.183, "c": 5.183}, "sites": [["Ga", "2b", "1/3", "2/3", 0], ["N", "2b", "1/3", "2/3", 0.3769]], "relaxed_in": "r²SCAN", "starting_structure": "a calculated one from the Materials Project"}, "values": {"zero-point_shift_of_the_gap_with_r²SCAN's_phonons_in_meV": -242, "shift_of_the_gap_at_300_K_from_the_static_crystal's_with_r²SCAN's_phonons_in_meV": -307, "change_of_the_gap_with_temperature_near_300_K_with_r²SCAN's_phonons_in_meV/K": -0.393, "change_of_the_gap_with_temperature_near_300_K_at_a_fixed_lattice_with_r²SCAN's_phonons_in_meV/K": -0.293, "zero-point_shift_of_the_gap_at_a_fixed_lattice_with_r²SCAN's_phonons_in_meV": -187, "shift_of_the_gap_at_300_K_at_a_fixed_lattice_with_r²SCAN's_phonons_in_meV": -239, "band_gap_at_300_K_with_r²SCAN's_phonons_in_eV": 2.04, "Fröhlich_coupling_α_of_the_more_strongly_coupled_carrier_with_r²SCAN's_phonons": 1.1}, "notes_on_the_results": {"notes": ["The gap with temperature, by the non-adiabatic theory of Allen, Heine and Cardona in VASP, with r²SCAN's electrons and harmonic phonons in the ground state's own cell. Between the ground state's band edges this calculation has a gap of 2.33 eV.", "At a fixed lattice, zero-point motion moves the valence edge (at Γ) by +104 meV and the conduction edge (at Γ) by −84, and so the gap by −187. At 300 K these are +129, −110 and −239 meV.", "For comparison, the long-range field of polar phonons alone would bind a hole by 103 meV (α = 1.1, with ⟨√m⟩² = 1.3 electron masses), and an electron by 40 meV (α = 0.43, with ⟨√m⟩² = 0.19 electron masses). That is Fröhlich's αħω, with ε∞ = 5.4, ε₀ = 9.8 and a mean polar phonon of 92 meV. The Born charges and ε∞ are by perturbation theory in our DFT code, with r²SCAN.", "The phonons' mean energy is 53 meV. The atoms' root mean square displacements along one axis at 0 and 300 K are, in pm: N 4.8 and 6.2; Ga 3.5 and 5.8.", "The thermal expansion is by the quasi-harmonic approximation to first order, in the learned potential PET-OMAD, on a structure that the potential relaxed and DFT didn't. Put on the ground state's own cell, it changes the volume by +0.78% at 0 K and +0.96% at 300 K, by which temperature it has changed a by +0.31% and c by +0.34%. In r²SCAN that moves the gap by −55 and −68 meV, with a slope of −0.100 meV/K near 300 K. A second learned potential, PET-MAD, gives its own expansion, likewise of a structure that it relaxed, by which the gap in r²SCAN moves by −52 and −63 meV, with a slope of −0.089 meV/K. Such potentials' expansions are typically 10 to 20% off measurement, and they often err on which axis expands more.", "In all, the gap lies −242 meV from the static crystal's at 0 K, and −307 meV at 300 K. Near 300 K it changes by −0.393 meV/K: −0.293 by vibrations and −0.100 by expansion. With r²SCAN's static gap of 2.35 eV, that leaves 2.04 eV at 300 K.", "The phonons were calculated in one supercell, of 72 atoms and with one wave vector for its electrons, and interpolated to a mesh of 36×36×22, with a correction for longer polar waves. Halving that mesh moves the shifts at 0 and 300 K by 6 and 5 meV, and the slope by 0.00 meV/K. The sum's broadening, of 20 meV, makes the polar phonons' part of the slope a tenth or two too steep. The interpolation has the atoms' dipoles but not their quadrupoles, which overstates the piezoelectric coupling to sound, and can steepen the gap's fall by a few hundredths of a meV/K."], "on_the_method": {"caveats": ["A second learned potential, PET-MAD, gives its own expansion, likewise of a structure that it relaxed, by which the gap in r²SCAN moves by −52 and −63 meV, with a slope of −0.089 meV/K. Such potentials' expansions are typically 10 to 20% off measurement, and they often err on which axis expands more."]}}, "run_times": {"this_calculation": ["Our DFT code, r²SCAN single point, 8 runs (4 atoms): from 3 s to 8 s (both of those: 1,008 k-points) on 4 vCPUs (Intel Xeon), summing to 33 s.", "Our DFT code, r²SCAN DFPT permittivity and Born charges with their ground state (4 atoms, 486 k-points, 600-point k-mesh for the field's response in a reduced basis): 54 s on 4 vCPUs (Intel Xeon).", "The learned potential PET-OMAD, relaxation, and quasi-harmonic phonons in supercells (4-atom unit cell): 36 s on 4 vCPUs (Intel Xeon).", "Our DFT code, r²SCAN single point with band energies, 7 runs (4 atoms, 245 k-points, bands at 60 k-points): 2 to 6 s each on 4 vCPUs (Intel Xeon), summing to 19 s.", "The learned potential PET-MAD, relaxation, and quasi-harmonic phonons in supercells (4-atom unit cell): 52 s on 4 vCPUs (Intel Xeon)."]}}